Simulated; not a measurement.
{"material": "NiSi on BAs(110)", "family": "semiconductors under one contact", "design": {"semiconductor": "BAs", "face": "(110)", "contact": "NiSi"}, "name": "NiSi on BAs(110)", "semiconductor": "BAs", "semiconductor_face": "(110)", "contact": "NiSi", "contact_structure": "MnP type", "contact_space_group": "Pnma", "spin": "none, so any magnetic order is left out", "terminating_element": null, "segregated_element": null, "method": "Periodic cells of alternating semiconductor and contact, each with two interfaces and its own orientation of the contact, which takes the strain. The learned potential PET-MAD chose each cell's endings and arrangement. Our DFT code then relaxed all but the semiconductor's middle in r²SCAN (PAW, 480 eV). A barrier joins r²SCAN's Fermi level to the bulk's HSE06 band edges through the electrostatic potential in that middle, with spin–orbit coupling in the valence edge. It and the interface energy are means of the cell's two interfaces. The interface energy is against the bulk semiconductor and the strained contact, whose strain energy is the learned potential's, at the chemical potentials given, which are in the middle of any range that is left free, and against the pure element for any added atoms. That with no reservoir has each cell at the potentials that favour it least, of those that the two crystals allow. A relaxation has settled once its forces are under 0.12 eV/Å and the next step promises under 0.03 eV, or once they are under 0.35 eV/Å and two steps have gained under 0.03 eV.", "check_against_measurements": {"summary": "The calculated electron barriers were compared with 84 published values, for cleanly laid metals and a few silicides on 16 semiconductors, and their difference between two semiconductors under one contact was 0.42 eV off (root mean square), or 0.38 eV without two partly finished cases. Diamond, SiC, GaN and ZnO were then set aside, as their barriers had been 0.6 to 1.2 eV off in separate checks of changing the contact, and on the other eleven it was 0.30 eV off, against 0.58 eV for predicting none, with barriers that were 0.16 eV too low on average, and nearly 0.4 eV on ZnS, ZnTe and CdTe. The difference between two contacts on one III–V crystal was worse than predicting none, and so was that between two nitrides or other such compounds on Si or Ge. On Ge, counting a later comparison, six of the seven contacts that were calculated under 0.35 eV measure 0.49 to 0.60. The ordered alloys, InAs, GaSb, AlSb, AlP, BP, BAs, BeTe, CdSe, the polar faces of CdS, compound contacts on any of these but Si and Ge, hole barriers, interface energies and the effect of changing the face are unchecked.", "properties": {"electron barrier": {"bar": "missed, with an error in a change of 0.42 eV, against a bar of 0.40 and 1.50 for predicting no change, once two partly finished cases are counted", "least_change_taken_as_resolved": "0.45 eV"}}, "failed": {"a barrier's change between two contacts on one III–V crystal": "an error in a change of 0.22 eV, against a bar of 0.40 and 0.17 for predicting no change", "a barrier's change between two nitrides or other such compounds on Si or Ge": "an error in a change of 0.36 eV, against a bar of 0.40 and 0.26 for predicting no change"}}, "notes": ["with one cell, the barrier is that of the arrangement found, and another search could give a different one", "arsenic's chemical potential is against its layers as r²SCAN relaxed them, which lie much further apart than in grey arsenic", "every interface is clean and at 0 K; the search lets the outer 3 to 4 Å of each crystal mix, which for a reactive metal can take up most or all of the contact, as that may be only 11 Å thick", "the search is short and can miss the lowest arrangement, and the barriers have no image lowering or band bending", "the k-mesh is shifted to leave out the zone's centre, so states at a band's very edge aren't sampled; a negative barrier means that the Fermi level lies in the band, and its size is rough", "VASP supplied the band edges' small steps from the k-mesh to the true extrema, and the spin–orbit shift"], "caution": "Some of these results are doubtful; see the notes after them.", "electron_barrier_eV": 1.69, "hole_barrier_eV": 0.07, "hse06_band_gap_eV": 1.76, "interface_energy_J_per_m2": 0.53, "interface_energy_with_no_reservoir_J_per_m2": 0.81, "values_are": "means over the cells", "cells_without_a_result": 0, "barrier_standard_error_eV": 0.21, "barrier_standard_error_is": "from the difference between a cell's two interfaces", "chemical_potentials_against_the_elements_eV": {"B": -0.1, "As": -0.1, "Ni": -0.48, "Si": -0.48}, "cells": [{"contact_face": "(001)", "contact_strains_percent": [1.1, -6.3], "area_angstrom2": 32.4, "formula": "As24B22Ni20Si18", "electron_barrier_eV": 1.69, "hole_barrier_eV": 0.07, "interface_energy_J_per_m2": 0.53, "rough_electron_barriers_at_the_semiconductors_upper_and_lower_faces_from_the_field_in_its_middle_eV": [1.9, 1.48], "k_mesh": [6, 6, 1], "largest_force_eV_per_angstrom": 0.097, "relaxation_settled": true, "thickest_mixed_layer_angstrom": 0.0, "contact_atoms": 38, "contact_atoms_over_3.6_angstrom_from_the_semiconductors": 22, "structure_from_the_learned_potential": {"lattice_angstrom": [[3.384, 4.786, 0.0], [-3.384, 4.786, 0.0], [-0.015, 2.361, 33.644]], "species": ["Ni", "Ni", "Si", "Si", "Si", "Si", "Ni", "Ni", "Ni", "Ni", "As", "As", "As", "As", "B", "B", "B", "B", "As", "As", "B", "As", "B", "As", "B", "As", "B", "As", "B", "As", "B", "As", "B", "As", "B", "As", "B", "As", "B", "As", "B", "As", "B", "As", "B", "As", "B", "As", "As", "As", "B", "B", "B", "B", "As", "As", "Si", "Si", "Ni", "Ni", "Ni", "Ni", "Si", "Si", "Si", "Si", "Ni", "Ni", "Ni", "Ni", "Si", "Si", "Si", "Si", "Ni", "Ni", "Ni", "Ni", "Si", "Si", "Si", "Si", "Ni", "Ni"], "cartesian_positions_angstrom": [[0.004, 4.436, -13.688], [0.004, 9.223, -13.688], [1.695, 2.932, -13.017], [-1.689, 2.932, -13.017], [0.002, 1.214, -12.017], [0.002, 6.0, -12.017], [-1.69, 4.562, -11.547], [1.694, 4.562, -11.547], [1.693, 6.981, -10.732], [-1.691, 6.981, -10.732], [0.002, 8.515, -10.124], [0.002, 3.728, -10.124], [1.696, 6.011, -8.518], [-1.689, 6.012, -8.518], [0.003, 4.811, -8.383], [0.003, 0.024, -8.383], [-1.689, 2.399, -6.789], [1.696, 2.399, -6.789], [0.003, 3.588, -6.751], [0.003, 8.374, -6.751], [-3.383, 4.785, -5.068], [-1.691, 5.985, -5.088], [0.001, 4.785, -5.068], [1.694, 5.985, -5.088], [-1.692, 7.18, -3.384], [0.0, 8.376, -3.384], [-1.692, 2.393, -3.384], [0.0, 3.59, -3.384], [-3.384, 4.786, -1.692], [-1.692, 5.983, -1.692], [0.0, 4.786, -1.692], [1.692, 5.983, -1.692], [1.692, 2.393, 0.0], [0.0, 8.376, 0.0], [-1.692, 2.393, 0.0], [0.0, 3.59, 0.0], [-3.384, 4.786, 1.692], [-1.692, 5.983, 1.692], [0.0, 4.786, 1.692], [1.692, 5.983, 1.692], [-1.692, 7.18, 3.384], [0.0, 8.376, 3.384], [-1.692, 2.393, 3.384], [0.0, 3.59, 3.384], [-3.387, 4.784, 5.068], [-1.694, 5.984, 5.088], [-0.002, 4.784, 5.068], [1.69, 5.984, 5.088], [-0.004, 3.59, 6.759], [-0.004, 8.376, 6.759], [-1.696, 2.399, 6.783], [1.688, 2.4, 6.783], [-0.007, 4.794, 8.404], [-0.007, 0.007, 8.404], [-1.698, 6.007, 8.514], [1.686, 6.007, 8.514], [-0.007, 8.504, 10.11], [-0.008, 3.718, 10.111], [-1.702, 6.987, 10.687], [1.682, 6.987, 10.687], [1.682, 4.54, 11.498], [-1.704, 4.54, 11.498], [-0.011, 5.981, 11.911], [-0.011, 1.196, 11.911], [1.683, 2.895, 12.939], [-1.702, 2.895, 12.939], [-0.011, 4.408, 13.62], [-0.011, 9.194, 13.62], [-0.009, 2.003, 14.205], [-0.009, 6.789, 14.205], [-1.702, 5.319, 14.858], [1.682, 5.319, 14.858], [-0.011, 3.575, 15.814], [-0.011, 8.362, 15.814], [-1.704, 6.89, 16.477], [1.68, 6.89, 16.477], [-1.703, 4.497, 17.087], [1.681, 4.497, 17.087], [-0.011, 1.18, 17.75], [-0.011, 5.966, 17.75], [1.68, 2.924, 18.701], [-1.704, 2.924, 18.701], [-0.013, 4.395, 19.368], [-0.013, 9.182, 19.368]]}, "structure_relaxed_in_r2scan": {"lattice_angstrom": [[3.384, 4.786, 0.0], [-3.384, 4.786, 0.0], [-0.012, 2.347, 33.531]], "species": ["Ni", "Ni", "Si", "Si", "Si", "Si", "Ni", "Ni", "Ni", "Ni", "As", "As", "As", "As", "B", "B", "B", "B", "As", "As", "B", "As", "B", "As", "B", "As", "B", "As", "B", "As", "B", "As", "B", "As", "B", "As", "B", "As", "B", "As", "B", "As", "B", "As", "B", "As", "B", "As", "As", "As", "B", "B", "B", "B", "As", "As", "Si", "Si", "Ni", "Ni", "Ni", "Ni", "Si", "Si", "Si", "Si", "Ni", "Ni", "Ni", "Ni", "Si", "Si", "Si", "Si", "Ni", "Ni", "Ni", "Ni", "Si", "Si", "Si", "Si", "Ni", "Ni"], "cartesian_positions_angstrom": [[0.002, 4.435, -13.625], [0.002, 9.221, -13.625], [1.694, 2.908, -13.03], [-1.691, 2.908, -13.03], [0.001, 1.222, -11.973], [0.001, 6.009, -11.973], [-1.691, 4.545, -11.574], [1.693, 4.545, -11.574], [1.693, 6.976, -10.733], [-1.691, 6.976, -10.733], [0.001, 8.508, -10.122], [0.001, 3.721, -10.122], [1.694, 6.008, -8.499], [-1.69, 6.007, -8.5], [0.002, 4.81, -8.389], [0.002, 0.024, -8.389], [-1.691, 2.4, -6.776], [1.694, 2.4, -6.776], [0.001, 3.585, -6.734], [0.001, 8.372, -6.734], [-3.384, 4.788, -5.064], [-1.692, 5.983, -5.082], [0.0, 4.788, -5.064], [1.693, 5.983, -5.082], [-1.692, 7.18, -3.384], [0.0, 8.376, -3.384], [-1.692, 2.393, -3.384], [0.0, 3.59, -3.384], [-3.384, 4.786, -1.692], [-1.692, 5.983, -1.692], [0.0, 4.786, -1.692], [1.692, 5.983, -1.692], [1.692, 2.393, 0.0], [0.0, 8.376, 0.0], [-1.692, 2.393, 0.0], [0.0, 3.59, 0.0], [-3.384, 4.786, 1.692], [-1.692, 5.983, 1.692], [0.0, 4.786, 1.692], [1.692, 5.983, 1.692], [-1.692, 7.18, 3.384], [0.0, 8.376, 3.384], [-1.692, 2.393, 3.384], [0.0, 3.59, 3.384], [-3.386, 4.79, 5.062], [-1.694, 5.985, 5.083], [-0.002, 4.79, 5.062], [1.69, 5.986, 5.083], [-0.003, 3.594, 6.735], [-0.003, 8.38, 6.735], [-1.696, 2.413, 6.769], [1.689, 2.413, 6.769], [-0.005, 4.801, 8.4], [-0.005, 0.014, 8.4], [-1.697, 6.009, 8.488], [1.688, 6.009, 8.488], [-0.007, 8.544, 10.116], [-0.007, 3.758, 10.115], [-1.7, 6.966, 10.7], [1.685, 6.966, 10.7], [1.684, 4.508, 11.53], [-1.7, 4.508, 11.53], [-0.008, 5.951, 11.933], [-0.008, 1.164, 11.933], [1.684, 2.882, 12.968], [-1.701, 2.882, 12.968], [-0.009, 4.4, 13.632], [-0.009, 9.186, 13.632], [-0.009, 2.003, 14.263], [-0.009, 6.789, 14.263], [-1.701, 5.279, 14.849], [1.683, 5.279, 14.849], [-0.01, 3.599, 15.845], [-0.01, 8.386, 15.845], [-1.702, 6.878, 16.42], [1.682, 6.878, 16.42], [-1.702, 4.482, 17.124], [1.683, 4.482, 17.124], [-0.01, 1.192, 17.681], [-0.01, 5.978, 17.681], [1.682, 2.875, 18.672], [-1.702, 2.875, 18.672], [-0.01, 4.382, 19.253], [-0.01, 9.168, 19.253]]}}], "notes_on_the_results": {"notes": ["in cell 1 the two interfaces together are rich in the semiconductor's anions, as the search could choose among a face's endings and add atoms; a real contact with fewer to draw on could have another barrier", "at hole barriers under 0.23 eV the Fermi level is inside r²SCAN's own valence band, whose holes may hold the barrier up", "the search could add or remove atoms at the chemical potentials given, as if from a reservoir, and the interface energy includes what that gained; had the two crystals been their only source, with pure elements left over, the same cells would give 0.81 J/m², or less if those elements reacted in turn"]}, "run_times": ["structure search with the learned potential PET-MAD, 2 runs (84 to 132 atoms): 829 to 944 s each on 16 vCPUs (AMD EPYC).", "r²SCAN relaxation in our DFT code (84 atoms): 42 s on 16 vCPUs (AMD EPYC).", "r²SCAN single point in our DFT code (84 atoms): 352 s on 16 vCPUs (AMD EPYC)."]}